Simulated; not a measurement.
{"step": "HfCpCl3* + SiH3* → HfCpCl2* + SiH3Cl*", "abbreviations": {"Cp": "cyclopentadienyl, C5H5"}, "face": "HfSi(210)", "about": "Part of a network of reactions for the thermal atomic layer deposition of HfSi on itself. The slab was cut from the crystal at rev-vdW-DF2's lattice (a = 6.878, b = 3.778, c = 5.234 Å), and is 6.0 Å thick, with its lowest 42% of atoms held and Si outermost. In rev-vdW-DF2 it had the lowest surface energy of 39 endings of 9 low-index faces that aren't polar, each in its smallest cell, at chemical potentials midway between those of the film's equilibria with its two neighbouring solids. In rev-vdW-DF2's tests of this slab with Cl, CO and an adatom, a finer k-mesh than the energies' moved an energy of adsorption by up to 0.004 eV (0.2%), a wider cell (where the site was the same) by 0.009 eV (0.5%), and more held layers by 0.07 eV (4.1%), where the percentages are of those energies' mean size.", "method": "Plane-wave PAW DFT in our DFT code. rev-vdW-DF2 made the structures and vibrations, from starts that learned potentials proposed, and r²SCAN+rVV10, optB88-vdW and RPBE are single points on those structures. optB88-vdW is close kin to rev-vdW-DF2, so their agreement shows little, and RPBE has no dispersion, so it binds large fragments too weakly. A star marks what is adsorbed. Each fragment is alone in its cell on a clean face, where a film that grows is crowded and rough. Energies are electronic, with no zero-point energy unless they say so. The slab is Hf48Si48, with its lowest 40 atoms held, in a cell of 2.14 nm² by 25 Å, with a dipole correction. Its k-mesh is 2×2 shifted for structures and 2×2 shifted for energies, which are extrapolated from a Gaussian smearing of 0.2 eV. Each energy had a search for lower electronic states. rev-vdW-DF2's also tested for a magnet, and the other methods have spin only where it found one. Wavenumbers are with the slab held still, so by the reduced mass the stretch of a bond to one of its atoms is too low, by up to about half where that atom is much the lighter. Reactants and products are each at their lowest found, and apart, from runs that aren't among those timed here. For a metal complex that any cycle doses, a whole silane, H2, O2, O3 and N2O, that is only among the forms in which it lands from the gas. Atoms count as bonded within 1.22 times the sum of their covalent radii plus 0.1 Å, and hollows of different stacking aren't told apart.", "search": "The learned potential PET-MAD began 18 scans and 40 guesses with the bonds half made, and refined the lowest, which it also tried at 24 other places. Another learned potential climbed from 32 copies of the lowest tops. DFT tried 2 of the lowest paths, and a lower one may exist. Moves between sites and conformers are taken to be faster than the step. One calculator jumped between all these structures, which is the likely cause of any warning on its trajectory's energy.", "known_errors": ["Against 15 barriers of small molecules on Ru, Rh, Ir and NiAl, derived from measurements (three are those of functionals that match molecular beams, one of them RPBE), the mean absolute error was 0.41 eV (46% of the mean size) in rev-vdW-DF2, 0.50 (55%) in r²SCAN+rVV10, 0.35 (39%) in optB88-vdW and 0.16 (18%) in RPBE. On average rev-vdW-DF2 put the 7 from the gas 0.56 eV (77%) too low, the 5 splittings on the surface 0.29 eV (31%) too low and the 3 recombinations 0.28 eV (22%) too high. In rev-vdW-DF2, 29 differences between them of over 0.2 eV (0.87 on average) were 58% off, and 86% had the right sign. So rev-vdW-DF2 missed our pass mark (0.2 eV and 25%, with differences under 50% off and 85% right in sign). RPBE met it. Trends between faces are barely tested. No measured case had a halogen, a precursor or a large ligand, or was on Mo or a silicide.", "In all 26 whole reactions that were checked against tabulated enthalpies (of metal halides, carbonyls and RuO₄), all four methods put the way from the gaseous precursor to the film too far uphill, by a mean 1.6 to 1.9 eV a molecule (47% to 57% of the mean size). Their spread doesn't show this error, and how it's shared among the steps is unknown.", "A random 162 steps were searched again on PET-MAD alone, about three times as hard and from another seed. In rev-vdW-DF2 its top was over 0.1 eV lower (about 14% of a typical barrier) in 24, and that much higher in 11. Only 10 of the lower ones were converged saddles that lead to the products, and those were at most 0.5 eV lower.", "As a test of the program alone, VASP made r²SCAN+rVV10 single points on the same structures for 1099 steps of smaller fragments without spin. Its barriers differed from our DFT code's by a mean 0.004 eV (0.6% of their mean size), and by at most 0.03."], "outcome": "The top is a saddle that was converged on DFT's forces, with a negative curvature along its mode. DFT relaxations from its two sides gave the structures before and after it. Those could stop at 0.05 eV/Å, so either may be a shelf and no true minimum.", "top_above_the_reactants_eV": {"rev-vdW-DF2": 0.79, "r²SCAN+rVV10": 0.9, "optB88-vdW": 0.84, "RPBE": 0.92, "range": "0.13 eV, 15% of their mean size (0.11 eV without RPBE)"}, "reaction_energy_eV": {"rev-vdW-DF2": 0.11, "r²SCAN+rVV10": 0.1, "optB88-vdW": 0.14, "RPBE": -0.1, "range": "0.24 eV, 213% of their mean size (0.04 eV without RPBE)", "signs": "differ, but only by RPBE's"}, "rates": {"about": "By transition-state theory, at kT/h over the highest in free energy of the top and the two sides, with no tunnelling, diffusion or count of equivalent paths. Where two fragments meet, a constant is per site, and is to be multiplied by both coverages. The adsorbate's atoms vibrate harmonically on a rigid slab, with imaginary modes and those under 50 cm⁻¹ raised to that, which understates the entropy of what is loosely bound.", "°C": [200, 300, 400], "forward": {"rev-vdW-DF2_zero_point_change_to_the_top_eV": -0.04, "rev-vdW-DF2_prefactor_over_the_top_at_300_°C_per_s": "6.8e+12", "log10_rate_constant_per_s": {"rev-vdW-DF2": [4.8, 6.2, 7.2], "r²SCAN+rVV10": [3.7, 5.3, 6.4], "optB88-vdW": [4.2, 5.7, 6.8], "RPBE": [3.4, 5.0, 6.2], "range": [1.4, 1.2, 1.0], "range_without_RPBE": [1.1, 0.9, 0.8]}}, "backward": {"rev-vdW-DF2_zero_point_change_to_the_top_eV": -0.04, "rev-vdW-DF2_prefactor_over_the_top_at_300_°C_per_s": "2.2e+12", "log10_rate_constant_per_s": {"rev-vdW-DF2": [5.5, 6.7, 7.6], "r²SCAN+rVV10": [4.3, 5.7, 6.7], "optB88-vdW": [5.2, 6.5, 7.3], "RPBE": [1.8, 3.6, 4.9], "range": [3.7, 3.1, 2.7], "range_without_RPBE": [1.2, 1.0, 0.9]}}}, "in_rev-vdW-DF2": {"apart": {"HfCpCl3*": "Hf to 3 Hf and 2 Si; Cl to 1 Hf (×3)", "SiH3*": "Si to 2 Hf and 1 Si; H to 1 Hf (×2)", "HfCpCl2*": "Hf to 3 Hf and 2 Si; Cl to 1 Hf (×2)", "SiH3Cl*": "Si to 2 Hf and 1 Si; H to 1 Hf (×2); Cl to 1 Hf"}, "along_the_path": {"before": {"eV_against_the_top_on_the_structures_mesh": -0.57, "parting_Hf1–Cl12_Å": 2.63, "forming_Cl12–Si15_Å": 4.71, "bonded": "Hf to 4 Hf and 2 Si; Cl to 1 Hf (×3); Si to 2 Hf and 1 Si; H to 1 Hf (×2)"}, "top": {"eV_against_the_top_on_the_structures_mesh": 0.0, "parting_Hf1–Cl12_Å": 4.52, "forming_Cl12–Si15_Å": 2.71, "bonded": "Hf to 3 Hf and 2 Si; C to 1 Hf; Cl to 1 Hf (×2); Cl to 2 Hf; Si to 2 Hf and 1 Si; H to 1 Hf (×2)"}, "after": {"eV_against_the_top_on_the_structures_mesh": -0.49, "parting_Hf1–Cl12_Å": 5.72, "forming_Cl12–Si15_Å": 2.12, "bonded": "Hf to 3 Hf and 2 Si; C to 1 Hf; H to 1 Hf (×3); Cl to 1 Hf (×2); Si to 2 Hf and 1 Si"}}, "at_the_top": {"bonds_to_the_slab_Å": {"Hf1–Si(s)": [2.66, 2.73], "Hf1–Hf(s)": [3.23, 3.61, 3.73], "C6–Hf(s)": [2.83], "Cl12–Hf(s)": [2.63], "Cl13–Hf(s)": [2.85], "Cl14–Hf(s)": [2.78, 2.83], "Si15–Si(s)": [2.64], "Si15–Hf(s)": [2.65, 2.71], "H17–Hf(s)": [1.97], "H18–Hf(s)": [2.04]}, "own_bonds_Å": {"Hf1–C2": 2.5, "Hf1–C4": 2.48, "C2–C4": 1.41, "Hf1–C6": 2.45, "C4–C6": 1.44, "Hf1–C8": 2.5, "C6–C8": 1.43, "Hf1–C10": 2.5, "C2–C10": 1.43, "C8–C10": 1.42, "Hf1–Cl13": 2.47, "Hf1–Cl14": 2.49, "Cl12–Si15": 2.71, "Si15–H16": 1.49, "Si15–H17": 1.63, "Si15–H18": 1.64}, "bader_charge_e": -1.14, "bader_charges_e": {"Hf1": 1.75, "C2": -0.14, "C4": -0.14, "C6": -0.27, "C8": -0.12, "C10": -0.14, "Cl12": -0.67, "Cl13": -0.69, "Cl14": -0.69, "Si15": 1.54}, "work_function_eV": {"clean": 4.4, "with_it": 4.18}, "d_band_centre_of_the_bonded_atoms_when_clean_eV": 1.42, "largest_move_of_a_slab_atom_Å": 0.32, "wavenumbers_cm-1": "112i 48 62 78 86 93 98 103 104 115 141 152 182 193 222 264 273 273 290 296 307 454 537 577 592 597 699 790 795 819 828 859 892 949 953 1004 1038 1054 1108 1227 1279 1335 1357 1366 1373 1412 1415 1428 2168 2841 3130 3137 3143 3152", "structure_Å": "Hf1 0.00 0.00 1.75; C2 0.30 -1.25 3.89; H3 -0.58 -1.59 4.43; C4 0.99 -1.97 2.89; H5 0.75 -2.97 2.54; C6 2.06 -1.15 2.41; H7 2.92 -1.51 1.80; C8 2.05 0.05 3.18; H9 2.74 0.88 3.05; C10 0.95 0.00 4.07; H11 0.65 0.79 4.75; Cl12 -2.39 3.82 2.16; Cl13 -2.43 -0.24 2.15; Cl14 0.54 2.43 1.76; Si15 -3.19 6.31 1.47; H16 -3.00 6.79 2.87; H17 -1.61 6.26 1.08; H18 -4.80 6.01 1.59; Si(s) -0.12 0.55 -0.93; Hf(s) -2.65 -0.28 -0.69; Hf(s) -1.46 2.88 -0.12; Hf(s) 2.26 -0.85 -0.40; Si(s) -0.29 -1.87 -0.12; Hf(s) 1.80 2.45 -0.78; Hf(s) -1.95 6.15 -0.86; Hf(s) -5.18 6.44 -0.36; Si(s) -3.48 8.51 0.06"}}, "notes": ["Whatever has over nine atoms other than H is in a wider cell than the rest. Each energy is taken against its own cell's clean slab."], "run_times": ["a search for a fragment's poses with the learned potential PET-MAD (110 atoms): 1,061 s on 16 vCPUs (AMD EPYC).", "a search for a step's saddles with the learned potential PET-MAD (114 atoms): 4,450 s on 16 vCPUs (Intel Xeon).", "rev-vdW-DF2 search for a saddle and its ends in our DFT code, with the learned potential PET-MAD choosing the steps (114 atoms): 4,440 s on 16 vCPUs (Intel Xeon).", "rev-vdW-DF2 relaxation of a slab in our DFT code (96 atoms): 89 s on 16 vCPUs (AMD EPYC).", "rev-vdW-DF2 single point on a slab in our DFT code, with a search for lower electronic states, 3 runs (96 to 114 atoms): 130 to 590 s each on 16 vCPUs (AMD EPYC, Intel Xeon).", "r²SCAN+rVV10 single point on a slab in our DFT code, with a search for lower electronic states, 2 runs (96 to 114 atoms): 327 to 502 s each on 16 vCPUs (Intel Xeon).", "optB88-vdW single point on a slab in our DFT code, with a search for lower electronic states, 2 runs (96 to 114 atoms): 138 s each on 16 vCPUs (AMD EPYC, Intel Xeon).", "RPBE single point on a slab in our DFT code, with a search for lower electronic states, 2 runs (96 to 114 atoms): 66 to 136 s each on 16 vCPUs (AMD EPYC).", "searches for saddles and their ends with a learned potential, and not DFT (114 atoms): 27 s on one shared H100.", "rev-vdW-DF2 force constants of an adsorbate by finite differences in our DFT code, 3 runs (114 atoms): 1,749 to 2,929 s each on 16 vCPUs (AMD EPYC, Intel Xeon)."]}